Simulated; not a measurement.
{"formula": "La6WO12", "space_group": "R-3", "property": "point defect", "of": {"defect": "C on O's site", "site": ["O", "18f", 0.04, 0.8649, 0.8937]}, "method": {"name": "HSE06 supercell at one k-point, with the atoms held where r²SCAN left them after a search in PBEsol, and corrected for its size", "program": "VASP 6.6.1, with our DFT code for the band gap and the permittivities, and pydefect 0.10.1 for the correction", "known_error": "Only two deep acceptors' levels were checked, which were 0.06 and 0.13 eV deeper than measured."}, "notes": ["The remaining notes are on the crystal's structure and ground state.", "In a wide-gap oxide of Ti, V, Nb, Ta, Mo or W, the gap in r²SCAN is typically 0 to 15% below the measured edge of absorption, by our tests."], "caution": "Some of these results are doubtful; see the notes after them.", "values": {"host_band_gap_eV": 4.57, "stable_charges": null, "transition_levels": [{"charges": "+4/+3", "above_valence_band_eV": 1.18, "below_conduction_band_eV": 3.39}, {"charges": "+3/+2", "above_valence_band_eV": 1.41, "below_conduction_band_eV": 3.16}, {"charges": "+2/+1", "above_valence_band_eV": 2.64, "below_conduction_band_eV": 1.93}, {"charges": "+1/-2", "above_valence_band_eV": null, "below_conduction_band_eV": null}]}, "structure": {"cell": {"a": 10.305, "c": 9.935}, "sites": [["La", "18f", 0.0477, 0.7916, 0.6487], ["W", "3a", 0, 0, 0], ["O", "18f", 0.0372, 0.8095, 0.4045], ["O", "18f", 0.04, 0.8649, 0.8937]], "relaxed_in": "r²SCAN", "starting_structure": "a calculated one from the Alexandria database"}, "ground_state": {"method": "r²SCAN", "program": "our DFT code", "energy_above_hull_meV_per_atom": 0, "magnetic_order": "none"}, "notes_on_the_results": {"notes": ["Charges from +4 to −2 were calculated, in a supercell of 57 atoms whose images lie 9.9 Å apart. There, at one mean-value k-point, away from Γ, VASP relaxed 24 defect structures with PBEsol, and then, with r²SCAN, the best at each charge that the defect held. A relaxation stops, often at its first step in the second functional, once it is predicted to gain under 4 meV more in the first or 8 meV in the second, and that gain is counted. One that runs out of steps may have up to 50 meV left. The size correction (after Kumagai and Oba) uses a static permittivity of 20 to 29 by axis. Of two sites it is on the one that is lowest at a charge of −2, by 3.10 eV in PBEsol. Its other charges were started only there, and on another site its levels may differ.", "VASP then ran HSE06 on seven of the defect's structures and on the perfect cell, with the atoms held. Those are the states that were stable in r²SCAN or might become so, and the hybrid hasn't tested any other charge. The valence-band top is the perfect cell's highest level, moved by r²SCAN's step from its k-point to the true top, and the gap of 4.6 eV is HSE06's by our DFT code. These values leave out spin–orbit coupling, which narrows the ground state's gap by 0.10 eV.", "The study in r²SCAN has these doubts. The closed shell at a charge of 0 came out unstable beside a stable open one, from whose structure it wasn't started. So a lower form or spin of it may have been missed, and its energy and levels aren't settled. That charge may be the lowest in mid-gap, so the energy there isn't settled. The hybrid ran only on its structures, so a level beside a charge of 0 isn't settled here either.", "As the Fermi level rises through the gap, the defect's charge seems to go from +4 to +3, then +2, then +1, then −2. (+4/+3) lies 1.18 eV above the valence-band top and 3.39 eV below the conduction-band bottom. (+3/+2) lies 1.41 eV above the valence-band top and 3.16 eV below the conduction-band bottom. (+2/+1) lies 2.64 eV above the valence-band top and 1.93 eV below the conduction-band bottom. (+1/−2) isn't settled, and came out 2.73 eV above the valence-band top and 1.84 eV below the conduction-band bottom. It takes more than one electron at once (negative U), and there the charge 0 lies 0.22 eV higher and −1 lies 0.63 eV higher.", "Counting from the valence-band top, the study from r²SCAN's energies, in the same gap, has (+4/+3) at 0.91 eV; (+3/+2) at 1.42 eV; (+2/+1) at 2.47 eV; (+1/−2) at 2.66 eV. Not all of that study's levels are settled.", "At a charge of −2, it has 1 W at 1.80 Å and 3 La at 2.54 to 2.73 Å, where O had 1 W at 1.95 Å and 3 La at 2.56 to 2.77 Å. At a charge of +1, with one unpaired electron and 48% of the atoms' spin on one C, it has 1 O at 1.39 Å and 1 W at 2.04 Å, where O had 1 W at 1.95 Å and 3 La at 2.56 to 2.77 Å (of which 3 La are now 2.89 to 4.42 Å away), and lies 1.7 Å off the site. At a charge of +2, it has 1 O at 1.29 Å, 1 W at 2.06 Å and 1 La at 2.61 Å, where O had 1 W at 1.95 Å and 3 La at 2.56 to 2.77 Å (of which 2 La are now 3.27 to 3.61 Å away), and lies 1.2 Å off the site. At a charge of +3, with one unpaired electron and 81% of the atoms' spin on one C, one W and one O, it has 1 O at 1.22 Å and 1 La at 2.73 Å, where O had 1 W at 1.95 Å and 3 La at 2.56 to 2.77 Å (of which 2 La are now 3.31 to 3.84 Å away and 1 W is now 2.15 Å away), and lies 1.4 Å off the site. At a charge of +4, it has 2 O at 1.32 to 1.34 Å, where O had 1 W at 1.95 Å and 3 La at 2.56 to 2.77 Å (of which 3 La are now 2.85 to 4.95 Å away and 1 W is now 2.60 Å away), and lies 2.3 Å off the site, and one O atom has moved 0.8 Å towards the defect's site.", "At a charge of +3, HSE06 leaves a force of 1.0 eV/Å, net of any in the perfect cell, on an atom, so that state might gain up to some tenths of an eV by relaxing.", "No charge more positive than +4 was calculated, though it may reach one, so a level may be missing. At a charge of +4 it has moved so far that it is really an interstitial beside a vacancy. Only the nearest neighbours are listed, so longer bonds may be left out.", "The charge +3 is stable by only 0.11 eV, which is within this method's error, so it may not be stable at all. In such a compound of W, HSE06's gap may be too wide as well as too narrow, and the levels' depths err with it."]}, "run_times": {"this_property": ["Our DFT code, r²SCAN single point (19 atoms, 54 k-points): 10 s on 4 vCPUs (AMD EPYC).", "Our DFT code, HSE06 single point with band energies (19 atoms, 3×3×3 k-mesh, bands at 3 k-points): 98 s on 16 vCPUs (AMD EPYC).", "Our DFT code, r²SCAN single point with band energies (19 atoms, 81 k-points, bands at 4 k-points): 17 s on 4 vCPUs (AMD EPYC).", "Our DFT code, r²SCAN DFPT Γ-point phonons, permittivity and Born charges with their ground state (19 atoms, 54 k-points, further k-points of its own for the field's response): 55 s on 16 vCPUs (AMD EPYC).", "pydefect, finite-size charge corrections, 33 runs: 2 to 4 s each on 4 vCPUs, summing to 84 s.", "Its runs, timed or not, include those on the perfect crystal, and the semilocal search for the defect's structures."]}}